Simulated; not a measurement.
{"formula": "K2Mg3Cl8", "space_group": "C2/m", "property": "phonon spectrum", "method": {"name": "harmonic phonons by finite displacements in r²SCAN+rVV10", "program": "The DFT code for the forces and phonopy 4.13 for the interpolation, with our own scripts for the force constants and sums", "known_error": "In our tests of r²SCAN on insulators without moments, the highest optical frequency at Γ, without any longitudinal shift, was typically 1.3% from the measured one (91 crystals) and the entropy at 298 K 1.2% (62), with nine in ten within about 6 and 4%, but one soft polar mode was 30% too low."}, "notes": ["The force constants are from frozen waves at 6 distinct wavevectors, on a superlattice that is at least 12 Å across.", "The LO–TO splitting is from Born charges and ε∞ found by perturbation theory with r²SCAN.", "The optical frequencies at Γ are without the shift of the longitudinal modes.", "The sums over the modes are given whether or not the crystal survives to each temperature, and leave out anharmonicity and thermal expansion.", "An instability between the calculated wavevectors could be missed, as could a weak one to a uniform strain.", "The Debye temperature is that of a Debye spectrum with the same mean frequency, and can lie far from the usual one, which rests on the sound waves.", "The dispersion's lines are in the reciprocal axes of the conventional cell, and run from Γ up to the wave that doubles the primitive cell. A point with * is interpolated, which is least sure for the lowest branches, and can make a real mode imaginary. At ζ = 0 the longitudinal modes have their shift for that direction.", "Wavevectors q are in the reciprocal axes of the conventional cell.", "The remaining notes are on the crystal's structure and ground state.", "The gap of a halide in r²SCAN+rVV10 is typically 25 to 35% too narrow, by our tests."], "values": {"has_imaginary_modes": false, "highest_frequency_cm-1": 380, "optical_frequencies_at_gamma_cm-1": [71, 82, 82, 92, 101, 103, 110, 112, 116, 135, 135, 144, 144, 147, 153, 154, 164, 166, 169, 179, 188, 190, 210, 210, 213, 233, 237, 244, 250, 256, 266, 280, 295, 305, 316, 337], "highest_longitudinal_frequency_at_gamma_cm-1": 380, "frequencies_at_zone_boundary_cm-1": {"q = (1, 0, 0)": [35, 41, 58, 70, 79, 82, 101, 101, 101, 107, 110, 115, 125, 138, 144, 144, 149, 151, 151, 160, 169, 172, 174, 179, 189, 208, 212, 218, 233, 242, 244, 254, 256, 266, 278, 298, 313, 322, 380], "q = (1/2, 1/2, 1/2)": [40, 59, 59, 79, 82, 88, 93, 100, 106, 112, 117, 121, 126, 131, 135, 144, 149, 156, 158, 162, 165, 170, 173, 186, 194, 204, 215, 222, 239, 243, 248, 252, 262, 280, 292, 294, 301, 326, 335], "q = (1/2, 1/2, 0)": [42, 50, 50, 70, 82, 92, 93, 99, 102, 109, 117, 119, 131, 134, 138, 143, 147, 154, 156, 163, 166, 175, 176, 189, 196, 199, 214, 218, 234, 236, 249, 263, 270, 286, 291, 292, 311, 317, 335], "q = (1, 0, 1/2)": [49, 49, 50, 75, 81, 82, 88, 96, 106, 108, 119, 120, 120, 124, 126, 136, 147, 149, 150, 167, 169, 178, 185, 191, 194, 205, 216, 219, 230, 235, 246, 251, 261, 263, 300, 313, 321, 331, 338], "q = (0, 0, 1/2)": [57, 61, 67, 67, 81, 85, 92, 94, 110, 112, 114, 122, 122, 128, 134, 140, 142, 151, 153, 155, 156, 175, 183, 185, 190, 210, 220, 221, 230, 241, 246, 255, 263, 269, 303, 305, 316, 326, 328]}, "dispersion_cm-1": {"(ζ, 0, 0)": {"ζ = 0": [0, 0, 0, 71, 82, 84, 92, 101, 103, 112, 113, 116, 135, 136, 144, 144, 151, 153, 154, 164, 167, 169, 188, 190, 194, 210, 210, 214, 233, 237, 244, 250, 256, 266, 280, 295, 305, 317, 380], "ζ = 1/2*": [20, 28, 47, 70, 83, 83, 88, 97, 104, 113, 113, 114, 130, 140, 144, 146, 147, 152, 156, 160, 166, 171, 183, 185, 189, 208, 211, 217, 233, 240, 244, 253, 255, 266, 279, 297, 309, 319, 380], "ζ = 1": [35, 41, 58, 70, 79, 82, 101, 101, 101, 107, 110, 115, 125, 138, 144, 144, 149, 151, 151, 160, 169, 172, 174, 179, 189, 208, 212, 218, 233, 242, 244, 254, 256, 266, 278, 298, 313, 322, 380]}, "(0, ζ, 0)": {"ζ = 0": [0, 0, 0, 71, 82, 83, 92, 101, 103, 110, 112, 116, 135, 136, 144, 147, 150, 153, 154, 164, 166, 172, 179, 188, 190, 210, 213, 214, 233, 237, 250, 256, 266, 280, 280, 305, 316, 337, 343], "ζ = 1/2*": [39, 46, 58, 75, 77, 80, 97, 99, 106, 114, 116, 123, 128, 137, 138, 139, 145, 152, 160, 161, 168, 174, 178, 189, 197, 198, 214, 218, 235, 236, 249, 263, 270, 287, 289, 300, 300, 327, 332], "ζ = 1": [35, 41, 58, 70, 79, 82, 101, 101, 101, 107, 110, 115, 125, 138, 144, 144, 149, 151, 151, 160, 169, 172, 174, 179, 189, 208, 212, 218, 233, 242, 244, 254, 256, 266, 278, 298, 313, 322, 380]}, "(0, 0, ζ)": {"ζ = 0": [0, 0, 0, 71, 82, 90, 92, 101, 103, 111, 112, 116, 135, 135, 144, 144, 147, 153, 154, 164, 169, 170, 181, 188, 190, 210, 210, 217, 233, 237, 244, 250, 258, 280, 295, 305, 316, 323, 357], "ζ = 1/4*": [33, 34, 58, 77, 81, 82, 91, 101, 103, 108, 117, 119, 124, 131, 135, 140, 141, 156, 161, 163, 172, 173, 177, 184, 191, 199, 215, 229, 233, 237, 245, 251, 260, 269, 302, 308, 317, 323, 342], "ζ = 1/2": [57, 61, 67, 67, 81, 85, 92, 94, 110, 112, 114, 122, 122, 128, 134, 140, 142, 151, 153, 155, 156, 175, 183, 185, 190, 210, 220, 221, 230, 241, 246, 255, 263, 269, 303, 305, 316, 326, 328]}}, "density_of_states": {"bin_width_cm-1": 20, "percent_of_modes": [0, 2, 5, 5, 8, 10, 9, 10, 9, 7, 5, 7, 5, 5, 4, 5, 4, 1, 0]}, "mean_frequency_cm-1": 174, "mean_frequency_by_element_cm-1": {"K": 119, "Mg": 239, "Cl": 164}, "debye_temperature_of_the_mean_frequency_K": 334, "widest_gap_cm-1": 0, "zero_point_energy_meV_per_atom": 32.4, "vibrational_free_energy_meV_per_atom": {"50 K": 32, "100 K": 28, "200 K": 9, "298 K": -20, "600 K": -154, "1000 K": -390}, "vibrational_entropy_J_per_K_mol_atoms": {"50 K": 3.6, "100 K": 11.3, "200 K": 24.3, "298 K": 33.3, "600 K": 50.1, "1000 K": 62.7}, "isochoric_heat_capacity_J_per_K_mol_atoms": {"50 K": 7.0, "100 K": 15.3, "200 K": 21.5, "298 K": 23.3, "600 K": 24.5, "1000 K": 24.8}, "isochoric_specific_heat_at_298_K_J_per_g_K": 0.696, "mean_on_site_force_constant_N_per_m": {"K": 37, "Mg": 92, "Cl": 66}, "rms_displacement_along_one_axis_at_298_K_Å": {"K": 0.156, "Mg": 0.131, "Cl": 0.14}, "rms_displacement_along_one_axis_at_0_K_Å": {"K": 0.066, "Mg": 0.062, "Cl": 0.061}, "rms_displacement_by_axis_at_298_K_Å": {"K": {"a": 0.138, "b": 0.17, "c": 0.162}, "Mg": {"a": 0.141, "b": 0.127, "c": 0.124}, "Cl": {"a": 0.143, "b": 0.138, "c": 0.138}}}, "structure": {"cell": {"a": 14.832, "b": 7.453, "c": 6.423, "beta": 107.76}, "sites": [["K", "4i", 0.2633, 0, 0.8323], ["Mg", "2a", 0, 0, 0], ["Mg", "4h", 0, 0.2611, 0.5], ["Cl", "4i", 0.0972, 0, 0.3998], ["Cl", "4i", 0.3939, 0, 0.5506], ["Cl", "8j", 0.0963, 0.2321, 0.8908]], "relaxed_in": "r²SCAN+rVV10", "starting_structure": "a calculated one from the Open Quantum Materials Database"}, "ground_state": {"method": "r²SCAN+rVV10", "program": "dft", "energy_above_hull_meV_per_atom": 23, "magnetic_order": "none"}, "notes_on_the_results": {"notes": ["The zone's boundary is listed only where a wave doubles the cell. The softest mode there has 74% of its kinetic energy on Cl and 24% on Mg, and moves the atoms mostly along b.", "The spectrum has no gap wider than 6 cm⁻¹."]}, "run_times": {"this_property": ["r²SCAN+rVV10 single point (13 atoms, 48 k-points): 32 s on 4 vCPUs (Intel Xeon).", "r²SCAN+rVV10 single point, 105 runs: from 4 s (13 atoms, 48 k-points) to 40 s (26 atoms, 24 k-points) on 16 vCPUs, summing to 30 min.", "r²SCAN DFPT permittivity and Born charges with their ground state (13 atoms, 30 k-points, further k-points of its own for the field's response): 7 s on 16 vCPUs (AMD EPYC).", "phonopy, phonon spectrum and thermal properties from given force constants (13 atoms): 4 s on 4 vCPUs (AMD EPYC).", "phonopy, phonon density of states from given force constants (13 atoms): 2 s on 4 vCPUs (AMD EPYC).", "phonopy, phonon dispersion from given force constants (13 atoms): 1 s on 4 vCPUs (AMD EPYC).", "Together these used 8.1 vCPU-hours."]}}